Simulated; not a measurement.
{"formula": "CsCuTcBr6", "space_group": "P312", "property": "refractive index and optical absorption", "method": {"name": "r²SCAN+rVV10 by independent particles, moved to HSE06's gap, without excitons, local fields, phonons or spin–orbit coupling", "program": "dft", "known_error": "We have no test on magnets, and in our tests on 54 other crystals with direct gaps over 1.2 eV, it missed the refractive index measured below the gap by 3% on average."}, "notes": ["The onsets share the error of HSE06's gap. In our one test on a magnet of a 4d or 5d metal HSE06's gap was about 2 eV wider than the measured one, and in 44 magnetic insulators of 3d metals it missed by 0.7 eV on average.", "The remaining notes are on the crystal's structure and ground state.", "r²SCAN binds monovalent Cu in halides too weakly against divalent Cu and the metal, by 0.3 to 0.5 eV for each Cu atom in our tests against measurement. So it makes the real CuCl, CuBr and CuI unstable, and halides with less Cu too stable.", "Without a U, the gap in r²SCAN+rVV10 of a compound with moments on an open d shell can be several times too narrow.", "r²SCAN+rVV10 can choose the wrong magnetic order, or give one to a crystal that really has none."], "caution": "Some of these results are doubtful; see the notes after them.", "structure": {"cell": {"a": 6.638, "c": 8.143}, "sites": [["Cs", "1a", 0, 0, 0], ["Cu", "1d", "1/3", "2/3", 0.5], ["Tc", "1f", "2/3", "1/3", 0.5], ["Br", "6l", 0.3665, 0.0118, 0.677]], "relaxed_in": "r²SCAN+rVV10", "starting_structure": "a calculated one from the Alexandria database"}, "values": {"refractive_index_at_long_wavelengths": 2.21, "electronic_permittivity": 4.88, "refractive_index_at_589_nm": 1.75, "refractive_index_at_589_nm_by_polarisation": {"across c": 1.6, "along c": 2.02}, "birefringence_at_long_wavelengths": 0.423, "birefringence_at_589_nm": 0.437, "abbe_number": null, "onset_of_direct_absorption_at_1_per_μm_eV": 1.44, "onset_above_band_gap_eV": 0.0, "onset_of_direct_absorption_at_10_per_μm_eV": 1.44, "direct_absorption_at_589_nm_per_μm": 0, "efficiency_of_an_ideal_solar_cell_0.5_μm_thick_by_direct_absorption_percent": 21.9}, "ground_state": {"method": "r²SCAN+rVV10", "program": "dft", "energy_above_hull_meV_per_atom": 92, "magnetic_order": "antiferromagnetic"}, "notes_on_the_results": {"notes": ["Every transition is moved up by 1.00 eV, which makes the least direct gap 1.44 eV, as in HSE06. That is also its band gap.", "The transition across r²SCAN+rVV10's least direct gap is weak: its Kane energy 2|p|²/m is 0.05 eV, as a mean over polarisations (0.07 across c and 0.00 along c). The first transition at that point whose mean Kane energy is 1 eV or more lies 3.00 eV higher. But absorption is strong just above that gap, so the transition across the least direct gap doesn't describe the edge.", "Some polarisation reaches 1 per μm at 1.44 eV, and at 1.52 eV all of them do, a spread of 0.08 eV. By axis, it is first reached at 1.44 eV across c and 1.51 eV along c.", "Up to 8 eV, the mean ε₂, smoothed, has 8 peaks, of which the lowest in energy and the most prominent are 5.9 at 1.6 eV, 3.4 at 4.5 eV, 3.5 at 5.1 eV and 3.6 at 7.0 eV.", "The mean index rises by 0.8262 from 656 to 486 nm, for an Abbe number of 0.9, which doesn't count, since the crystal absorbs at or near those wavelengths.", "Sunlight (AM1.5G) offers 31.4 mA/cm² above the band gap of 1.44 eV, of which a film 500 nm thick on a mirror, with no reflection at its front, absorbs 21.0. With only the radiative loss of a perfect absorber with that gap, a film's efficiency would be 21.9%. That is as uncertain as the absorption near the edge.", "The shift exceeds the gap that it corrects, so the strength of the absorption near the edge is uncertain. Where that absorption is strong, the index is uncertain too, even at long wavelengths. In a magnet one shift for all transitions is crude, and those within an ion's own shell, which colour many such crystals, are missing. Its magnetic order, with its orbitals, has less symmetry than the given structure, and so adds to any difference between polarisations. Domains, or warmth, would average that part out.", "The order of its spins splits polarisations that the given structure makes alike, so the spread of the onsets is unsure, and the birefringence may owe something to that order."]}, "run_times": {"this_property": ["HSE06 single point with band energies (18 atoms, 12 k-points, bands at 2 k-points, spin-polarised): 9.7 min on 16 vCPUs (AMD EPYC).", "r²SCAN+rVV10 single point with independent-particle optics, 2 runs (18 atoms, 96 k-points, spin-polarised): 3.6 min (1 k-point for the optics, 35 empty bands) and 30 min (116 empty bands) on 16 vCPUs (Intel Xeon).", "Together these used 11 vCPU-hours."]}}